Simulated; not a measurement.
{"formula": "V3Si", "space_group": "Pm-3n", "property": "surface energy and work function", "of": {"face": "(1 1 1)", "terminations": ["Si, with 3 V at 0.67 Å beneath it as cut", "3 V, with Si at 0.68 Å beneath it as cut"]}, "method": {"name": "r²SCAN on a slab", "program": "dft", "known_error": "In our r²SCAN tests on four faces of Fe and Ni, work functions were 0.25 to 1.0 eV too low, and Fe's mean surface energy matched measurement; other magnets' are untested."}, "notes": ["The slab was started in the crystal's magnetic order, and no other was tried at the face.", "The surface stress is rough: in our test on one face of a metal, it went from 0.8 to 1.9 N/m with the mesh and the thickness.", "The cut breaks 39.6 V–V (2.34 to 2.86 Å) and 31.7 V–Si (2.61 Å) bonds per nm², for the two new faces together.", "The slab's two sides differ, so its energy and stress are their means, and any pair of numbers is in the order of the terminations.", "The slab is bare and stoichiometric. A learned potential (PET-OMat) chose its cut and starting positions, from which r²SCAN relaxed it, with its middle held. A reconstruction may have been missed, and no other thickness was tried."], "caution": "The crystal's structure or ground state is in some doubt; see the notes after the results.", "structure": {"cell": {"a": 4.677}, "sites": [["V", "6c", 0.25, 0, 0.5], ["Si", "2a", 0, 0, 0]], "relaxed_in": "r²SCAN", "starting_structure": "a measured one from the Crystallography Open Database", "slab": {"atoms": 32, "thickness_A": 10.8, "surface_cell": {"a": 6.61, "b": 6.61, "gamma": 60.0}}}, "values": {"mean_surface_energy_J_per_m2": 2.71, "work_function_eV": [4.02, 3.85], "mean_tensile_surface_stress_averaged_over_directions_N_per_m": 1.9, "outer_atoms_move_out_from_slab_middle_A": [{"Si": -0.18}, {"V": -0.13}]}, "measured": ["Measured on V3Si (A15 (beta-tungsten structure), Pm-3n): work function 4.4 eV ((001) face, previous measurement quoted)."], "ground_state": {"method": "r²SCAN", "program": "dft", "energy_above_hull_meV_per_atom": 0, "magnetic_order": "ferromagnetic", "kind_of_order_is_decided_in_this_method": false}, "notes_on_the_results": {"notes": ["Another cut of this face gives 2.62 J/m².", "The remaining notes are on the crystal's structure and ground state.", "The magnetic order is undecided, since the lowest states are too close to rank with confidence. DFT often gives a metal weak moments that the real one lacks, so this one's may not be real."]}, "run_times": {"this_property": ["The learned potential PET-OMat, first guess at the structure, which DFT may not use (8 atoms): 6 s on 4 vCPUs (AMD EPYC).", "The learned potential PET-OMat, screening and relaxations of candidate slabs, 3 runs (at most 96 atoms): from 41 s (1 face) to 80 s (8 faces) on 16 vCPUs (Intel Xeon), summing to 2.8 min.", "r²SCAN relaxation in a fixed cell, 4 runs (spin-polarised, cell with vacuum): from 5.4 min (24 atoms, 64 k-points, 5 steps) to 22 min (64 atoms, 24 k-points, 5 steps) on 16 vCPUs (AMD EPYC), summing to 55 min.", "r²SCAN relaxation in a fixed cell, 2 runs (spin-polarised, cell with vacuum): 29 min (48 atoms, 36 k-points, 5 steps) and 3.3 h (64 atoms, 24 k-points, 7 steps) on 32 vCPUs (AMD EPYC).", "r²SCAN single point, 9 runs (spin-polarised): from 44 s (16 atoms, 1,134 k-points) to 31 min (64 atoms, 60 k-points, cell with vacuum) on 16 vCPUs, summing to 1.8 h.", "r²SCAN single point, 3 runs (8 atoms, spin-polarised): from 83 s (2,016 k-points) to 3.2 min (1,944 k-points) on 4 vCPUs (AMD EPYC), summing to 7.5 min.", "r²SCAN relaxation in a fixed cell, with its SCF unconverged, 3 runs (spin-polarised, cell with vacuum): from 24 min (64 atoms, 24 k-points) to 47 min (48 atoms, 36 k-points, 3 steps) on 16 vCPUs (AMD EPYC), summing to 1.8 h.", "r²SCAN relaxation in a fixed cell, unfinished (64 atoms, 24 k-points, spin-polarised, cell with vacuum): 5.0 h on 32 vCPUs (AMD EPYC).", "Together these used 356 vCPU-hours.", "These runs were for 7 cuts of its faces together."]}}